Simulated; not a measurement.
{"formula": "Mg6Ni5Cu", "space_group": "Cmmm", "property": "Bader charges", "method": {"name": "r²SCAN, with Bader's analysis of the density", "program": "our DFT code", "known_error": "In our tests on over 100 crystals, our DFT code's and VASP's mean charges of an element differed by 0.01 e in the median, and by about 0.3 e at most, in perchlorates, where our DFT code's match a calculation with all the electrons."}, "notes": ["Sites are numbered by element in the order of the structure's list, and are given only where an element's atoms differ by 0.05 e or more.", "A Bader charge is not an oxidation state: in a salt it's usually smaller, and in an alloy it also counts how the atoms share the space.", "Our own script averages the atoms' charges, and gives any maximum of the density on a bond between two like atoms of a non-metal or metalloid to those atoms.", "Electrons between the atoms, as in an electride, count as an atom's unless the density has a maximum there."], "caution": "The crystal's structure or ground state is in some doubt; see the notes after the results.", "structure": {"cell": {"a": 4.292, "b": 12.889, "c": 6.063}, "sites": [["Mg", "4k", 0, 0, 0.2463], ["Mg", "8n", 0, 0.3314, 0.2481], ["Ni", "2b", 0.5, 0, 0], ["Ni", "4i", 0, 0.1652, 0], ["Ni", "4j", 0, 0.1658, 0.5], ["Cu", "2c", 0.5, 0, 0.5]], "relaxed_in": "r²SCAN", "starting_structure": "a calculated one from the Alexandria database"}, "values": {"mean_charges_e": {"Mg": 1.56, "Ni": -1.6, "Cu": -1.37}, "charges_of_unlike_sites_e": {"Ni1": -1.57, "Ni2": -1.62, "Ni3": -1.59}, "mean_basin_volumes_Å3": {"Mg": 5.4, "Ni": 22.6, "Cu": 22.0}}, "ground_state": {"method": "r²SCAN", "program": "our DFT code", "energy_above_hull_meV_per_atom": 64, "magnetic_order": "ferromagnetic"}, "notes_on_the_results": {"notes": ["The remaining notes are on the crystal's structure and ground state.", "The crystal's relaxation began in space group P2/m with 12 atoms in the primitive cell, and ended within 0.03 Å of the higher symmetry of space group Cmmm.", "DFT often gives a metal weak moments that the real one lacks, so this one's may not be real."]}, "run_times": {"this_property": ["Our DFT code, r²SCAN single point with Bader charges (12 atoms, 540 k-points, spin-polarised): 2.4 min on 16 vCPUs (Intel Xeon)."]}}